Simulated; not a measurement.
{"formula": "TaCl4", "space_group": "C2/m", "property": "electric field gradients and quadrupole couplings", "method": {"name": "r²SCAN+rVV10", "program": "dft", "known_error": "In our tests on 74 crystals, 83 quadrupole couplings of various elements lay typically 10% from the measured ones, and within 25% four times in five, though small ones can be far off."}, "notes": ["The gradients are for atoms at rest. Vzz is the tensor's principal value of largest size. A coupling is the size of eQVzz/h, for the isotope's tabulated quadrupole moment Q (Stone, IAEA, INDC(NDS)-0833, 2021). A site's number counts its element's sites in the structure's order.", "Spin–orbit coupling is left out, which can move the gradients at and beside Ta. In our tests it moved some heavy elements' by next to nothing, and Bi's in Bi₂Se₃ by over half.", "The remaining notes are on the crystal's structure and ground state.", "The gap of a halide in r²SCAN+rVV10 is typically 25 to 35% too narrow, by our tests."], "caution": "The crystal's structure or ground state is in some doubt; see the notes after the results.", "structure": {"cell": {"a": 11.755, "b": 6.752, "c": 8.177, "beta": 131.78}, "sites": [["Ta", "4g", 0, 0.2185, 0], ["Cl", "4i", 0.2172, 0, 0.1814], ["Cl", "4i", 0.3116, 0, 0.8423], ["Cl", "8j", 0.0299, 0.2446, 0.3078]], "relaxed_in": "r²SCAN+rVV10", "starting_structure": "a measured one from the Crystallography Open Database"}, "values": {"sites": {"Ta": {"Vzz_1e21_V_per_m2": -13.0, "asymmetry": 0.7, "isotope": "181Ta", "quadrupole_coupling_size_MHz": 993, "highest_NQR_line_MHz": 202}, "Cl1": {"Vzz_1e21_V_per_m2": -9.01, "asymmetry": 0.11, "Vzz_axis": "at 90° to its shortest bond (to Ta)", "isotope": "35Cl", "quadrupole_coupling_size_MHz": 17.8, "highest_NQR_line_MHz": 8.92}, "Cl2": {"Vzz_1e21_V_per_m2": -11.5, "asymmetry": 0.64, "Vzz_axis": "at 90° to its shortest bond (to Ta)", "isotope": "35Cl", "quadrupole_coupling_size_MHz": 22.8, "highest_NQR_line_MHz": 12.1}, "Cl3": {"Vzz_1e21_V_per_m2": 5.2, "asymmetry": 0.29, "Vzz_axis": "towards a neighbouring Ta", "isotope": "35Cl", "quadrupole_coupling_size_MHz": 10.3, "highest_NQR_line_MHz": 5.21}}}, "ground_state": {"method": "r²SCAN+rVV10", "program": "dft", "energy_above_hull_meV_per_atom": 8, "magnetic_order": "none"}, "notes_on_the_results": {"notes": ["By Löwdin's projections, Cl1's p orbital along the axis of Vzz holds 1.82 electrons, and the two across it 1.69 each on average; Cl2's p orbital along the axis of Vzz holds 1.89 electrons, and the two across it 1.73 each on average; Cl3's p orbital along the axis of Vzz holds 1.71 electrons, and the two across it 1.81 each on average. These counts move charge from anions to cations, so they compare only between sites with like neighbours, and to about 0.03 electron. In our tests an imbalance of under 0.2 electron followed the gradient poorly.", "The remaining notes are on the crystal's structure and ground state.", "Learned potentials relaxed some other structures of this formula and put them higher, and DFT didn't calculate them, so one may still be lower."]}, "run_times": {"this_property": ["r²SCAN+rVV10 single point with electric field gradients (10 atoms, 180 k-points): 7 s on 16 vCPUs (AMD EPYC).", "r²SCAN+rVV10 single point (10 atoms, 180 k-points): 9 s on 16 vCPUs (AMD EPYC).", "Together these used 4.3 vCPU-minutes."]}}